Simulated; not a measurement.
{"material": "amorphous SiO₂/largely crystalline HfO₂ with an oxide layer of Nb, at 10.9×10¹⁴ cations/cm²", "family": "thinner and thicker dipole layers between amorphous silica and largely crystalline hafnia", "design": {"dopant": "Nb", "codopant": null, "share": 50, "cations": 12}, "added_cations_1e14_per_cm2": {"Nb": 10.88}, "method": "Learned potentials made this structure. NEP89 quenched the two films, and PET-MAD relaxed them, and then, with every mass set to 25 u, melted the middle of the stack at 5000 K, held it at 3200 K for 4.5 ps, cooled it to 1400 K in 9 ps and then to 100 K, and relaxed it. r²SCAN at 500 eV (PAW, Γ point, dipole correction) then relaxed it for up to 12 steps, towards 0.12 eV/Å. Atoms tagged 0 stayed where the potentials put them, and those tagged 2 moved as one body. The undoped stacks' and crystalline oxides' values were calculated beforehand in the DFT code, with the same PAW files. A threshold shift is the vacuum step of a blank, which is the same stack with a layer of HfO₂, less this stack's. The blank's layer has as many cations as this one. What HSE06 adds to the blank is taken from a blank with eight. No cell was tested for whether bonds still join the silica to the hafnia.", "check_against_measurements": "At this dose the method failed its check. With La, Al and Y, mean shifts from the blank were 0.37 V off, where predicting no shift gives 0.29, though the three came out in the measured order. From the stack with no layer, which wasn't the check's zero, they were 0.20 V off. The measured values were interpolated or scaled from other doses, and the other elements and quantities are unchecked at this one. No measured shift was compared for Nb.", "limits": "There is no silicon channel, gate metal or fixed charge, and the layer was put at the interface by hand. The potentials have no explicit long-range electrostatics. PET-MAD's energies favour large dipoles more than r²SCAN's do, so it probably exaggerates differences between layers. The slab's free faces can set its gap. The melt's height is fixed by an assumed volume for each oxide, which the added thickness mostly repeats.", "note": "This is one small glass. Its step scatters from glass to glass by 0.6 to 1.2 V, depending on the layer, so only the mean of many is a prediction. A state's shares are as the DFT code divides it among the atoms, and another division would give other shares.", "zero_of_the_shifts": "The blank only adds HfO₂ to HfO₂, which should shift nothing, yet its vacuum step lies 0.41 ± 0.05 V from that of the stack with no layer, for an unknown cause. So the zero of these shifts is unsure by about that much, and those from the blank were mostly more negative than the measured ones.", "threshold_shift_of_all_cells_V": {"mean": -0.447, "standard_error": 0.063, "cells": 127, "mean_from_the_stack_with_no_layer": -0.03}, "r2SCAN": {"vacuum_step_hafnia_less_silica_eV": -0.677, "slab_gap_eV": 2.942, "highest_filled_state_shares": {"O": 0.95, "Si": 0.0, "Hf": 0.05, "Nb": 0.0}, "lowest_empty_state_shares": {"O": 0.31, "Si": 0.02, "Hf": 0.01, "Nb": 0.66}, "threshold_shift_V": -0.469, "largest_force_left_eV_per_angstrom": 0.087, "dopants": {"Nb": {"effective_coordination_number": 4.25, "oxygen_bond_angstrom": 1.896, "share_of_its_oxygens_on_Si": 0.39, "share_of_its_oxygens_on_Hf": 0.39}}, "Si_O_Si_bridges": 39, "oxygens_on_one_Si": 18, "O_O_bonds": 0}, "structure_from_the_learned_potentials": {"cell_angstrom": [10.5, 10.5, 31.0], "elements": "O Si Si O O Si Si O O Si O O Si O O O O O Si O O O O O O O O O Si O O Si O O O Si Si O O O Si O O O Si O O Si O O Si Si Si O Si O O O O Si O O Si Si Si O Si Si O O O O O O Hf O Hf Hf O O O O Hf Hf O Hf O O O O O O Hf Hf O O Hf Hf O O Hf O O Hf Hf O O O O Hf Hf O O Hf O O Hf O O O O O Hf O O Hf O Hf O Hf O O O O Hf O O O Hf O O O O Hf O O O O Nb O O Nb O Nb O O O Nb Nb O O O O O O O O O O O Nb Nb Nb O Nb O O Nb O O O O O Nb Nb O", "tags": "011101000001011010001111010101010000000011110111101000111001010111011001112211222121221112221211221122122221111211211122121212111222221211221121111111111111111111111111111111111111111111", "positions_angstrom": [[0.079, 10.281, 7.45], [6.558, 4.59, 14.628], [5.81, 6.161, 9.543], [0.73, 3.587, 9.599], [1.404, 2.57, 7.246], [7.054, 3.386, 8.861], [5.028, 10.358, 6.814], [2.867, 2.865, 5.136], [10.083, 4.404, 7.47], [9.795, 4.608, 5.858], [2.537, 8.238, 8.218], [8.566, 3.05, 9.29], [1.362, 2.436, 5.625], [2.259, 7.979, 11.996], [6.125, 2.43, 9.797], [9.0, 10.304, 5.291], [6.03, 6.444, 11.106], [5.268, 10.115, 8.393], [1.043, 3.939, 8.046], [8.203, 4.44, 5.507], [8.214, 9.435, 9.099], [1.798, 2.469, 16.038], [9.679, 2.835, 11.717], [0.736, 9.237, 9.826], [4.459, 1.349, 6.511], [6.872, 1.582, 17.052], [0.972, 0.906, 5.234], [6.483, 9.094, 10.744], [0.024, 10.211, 5.813], [9.237, 7.496, 11.387], [4.045, 9.175, 6.281], [5.894, 2.073, 11.378], [6.815, 3.069, 7.29], [0.403, 8.743, 5.291], [2.076, 5.134, 7.651], [9.358, 0.05, 8.502], [3.682, 5.298, 7.873], [0.218, 3.483, 5.098], [10.279, 6.094, 5.408], [7.656, 1.917, 5.171], [5.308, 6.441, 12.549], [4.254, 2.169, 11.5], [8.133, 4.093, 14.344], [2.812, 2.067, 13.62], [0.621, 7.326, 6.031], [4.272, 5.588, 9.358], [6.348, 5.735, 13.543], [6.465, 9.12, 9.128], [6.973, 3.013, 12.209], [2.228, 7.192, 5.821], [0.476, 0.07, 10.757], [4.264, 2.882, 5.982], [7.805, 0.562, 6.036], [8.265, 0.832, 7.581], [8.059, 1.129, 16.075], [6.768, 4.974, 9.035], [6.19, 7.563, 8.736], [6.435, 10.212, 6.032], [4.238, 3.925, 7.239], [10.292, 6.289, 11.045], [4.31, 6.599, 7.12], [0.888, 6.7, 9.923], [3.308, 7.849, 6.83], [9.72, 3.576, 10.277], [1.098, 7.934, 8.9], [10.061, 0.909, 9.674], [7.058, 3.302, 5.719], [3.104, 1.251, 12.235], [2.495, 8.682, 18.529], [5.545, 3.432, 5.103], [0.199, 7.421, 7.616], [9.331, 5.53, 20.02], [9.467, 7.175, 22.206], [1.627, 7.317, 14.598], [4.003, 3.837, 24.376], [0.122, 3.84, 25.851], [5.657, 9.191, 21.793], [3.004, 7.442, 20.427], [5.419, 5.592, 23.894], [2.889, 5.587, 24.088], [2.563, 0.336, 25.899], [7.093, 1.96, 20.199], [6.667, 2.086, 25.477], [0.068, 5.475, 21.731], [8.14, 5.588, 24.089], [6.668, 9.086, 25.477], [7.533, 9.0, 13.221], [7.397, 9.158, 20.434], [6.595, 7.32, 22.045], [7.812, 7.336, 25.901], [5.372, 3.84, 25.849], [5.416, 2.09, 23.891], [8.396, 0.444, 20.614], [1.418, 9.085, 25.478], [1.79, 3.139, 19.176], [9.25, 4.015, 22.082], [1.418, 5.586, 25.479], [4.005, 7.338, 24.378], [9.437, 1.937, 16.55], [10.34, 4.441, 17.686], [1.418, 2.086, 25.477], [0.122, 0.34, 25.85], [5.345, 3.507, 14.574], [9.255, 3.837, 24.377], [9.254, 7.339, 24.377], [0.121, 7.342, 25.853], [0.167, 2.091, 23.893], [4.152, 3.664, 22.243], [9.451, 0.238, 22.331], [8.179, 7.322, 20.715], [5.386, 5.632, 21.72], [2.89, 9.086, 24.089], [3.932, 5.645, 20.366], [7.951, 3.919, 20.377], [7.813, 0.336, 25.899], [0.036, 8.401, 17.255], [0.713, 9.589, 18.991], [0.088, 0.43, 20.313], [2.563, 7.334, 25.901], [2.889, 2.089, 24.088], [6.842, 0.374, 22.067], [8.14, 9.088, 24.089], [4.633, 8.94, 17.975], [2.564, 3.836, 25.902], [1.66, 4.317, 21.789], [9.254, 0.338, 24.376], [6.366, 0.659, 12.023], [5.611, 1.987, 21.782], [1.627, 9.009, 20.972], [4.003, 0.338, 24.376], [5.371, 0.342, 25.849], [0.169, 5.592, 23.894], [8.14, 2.088, 24.087], [5.371, 7.34, 25.852], [0.014, 6.386, 18.399], [0.168, 9.09, 23.893], [4.347, 0.31, 22.213], [8.576, 10.055, 16.029], [6.668, 5.586, 25.478], [5.418, 9.09, 23.894], [4.011, 7.434, 22.232], [2.093, 1.592, 21.524], [7.814, 3.836, 25.901], [0.94, 0.001, 22.058], [6.564, 3.904, 21.808], [7.698, 1.442, 14.514], [0.628, 5.738, 12.319], [10.224, 1.715, 14.06], [0.606, 1.114, 15.625], [5.009, 7.906, 13.148], [1.735, 0.885, 11.359], [3.467, 3.199, 15.067], [3.788, 10.34, 12.555], [0.203, 2.718, 18.254], [6.638, 8.949, 17.588], [8.286, 6.813, 17.824], [1.641, 6.462, 17.203], [5.488, 9.772, 13.22], [8.455, 8.944, 17.597], [8.811, 10.418, 18.614], [1.211, 6.409, 20.071], [9.33, 5.13, 10.527], [3.884, 5.684, 12.475], [6.857, 5.827, 20.078], [9.791, 10.19, 11.837], [3.681, 8.457, 16.256], [5.16, 6.792, 18.008], [4.654, 8.672, 20.021], [4.702, 0.444, 18.154], [2.807, 4.762, 14.759], [2.233, 6.564, 12.953], [2.742, 3.155, 20.883], [8.561, 2.618, 13.295], [6.597, 5.239, 16.106], [5.393, 2.168, 18.17], [9.428, 2.637, 19.552], [1.324, 9.941, 15.449], [6.622, 5.762, 17.913], [6.652, 3.922, 18.529], [0.807, 0.78, 17.756], [4.296, 2.996, 16.984], [4.519, 2.463, 19.991], [5.42, 10.314, 14.846], [1.884, 8.06, 16.261], [8.256, 9.062, 11.618], [9.684, 8.18, 19.465]]}, "structure_after_r2SCAN": {"cell_angstrom": [10.5, 10.5, 31.0], "elements": "O Si Si O O Si Si O O Si O O Si O O O O O Si O O O O O O O O O Si O O Si O O O Si Si O O O Si O O O Si O O Si O O Si Si Si O Si O O O O Si O O Si Si Si O Si Si O O O O O O Hf O Hf Hf O O O O Hf Hf O Hf O O O O O O Hf Hf O O Hf Hf O O Hf O O Hf Hf O O O O Hf Hf O O Hf O O Hf O O O O O Hf O O Hf O Hf O Hf O O O O Hf O O O Hf O O O O Hf O O O O Nb O O Nb O Nb O O O Nb Nb O O O O O O O O O O O Nb Nb Nb O Nb O O Nb O O O O O Nb Nb O", "tags": "011101000001011010001111010101010000000011110111101000111001010111011001112211222121221112221211221122122221111211211122121212111222221211221121111111111111111111111111111111111111111111", "positions_angstrom": [[0.079, 10.281, 7.45], [6.282, 4.801, 14.687], [5.768, 6.187, 9.559], [0.694, 3.613, 9.609], [1.404, 2.57, 7.246], [7.046, 3.414, 8.855], [5.028, 10.358, 6.814], [2.867, 2.865, 5.136], [10.083, 4.404, 7.47], [9.795, 4.608, 5.858], [2.537, 8.238, 8.218], [8.559, 3.096, 9.284], [1.362, 2.436, 5.625], [1.956, 8.171, 12.256], [6.127, 2.425, 9.753], [9.0, 10.304, 5.291], [5.884, 6.512, 11.119], [5.268, 10.115, 8.393], [1.043, 3.939, 8.046], [8.203, 4.44, 5.507], [8.214, 9.431, 9.083], [1.576, 2.45, 15.852], [9.514, 3.014, 11.773], [0.749, 9.296, 9.792], [4.459, 1.349, 6.511], [6.384, 1.926, 17.114], [0.972, 0.906, 5.234], [6.46, 9.198, 10.746], [0.024, 10.211, 5.813], [9.148, 7.58, 11.386], [4.045, 9.175, 6.281], [5.824, 2.168, 11.336], [6.815, 3.069, 7.29], [0.403, 8.743, 5.291], [2.076, 5.134, 7.651], [9.358, 0.05, 8.502], [3.682, 5.298, 7.873], [0.218, 3.483, 5.098], [10.279, 6.094, 5.408], [7.656, 1.917, 5.171], [5.105, 6.601, 12.532], [4.192, 2.252, 11.37], [7.865, 4.327, 14.418], [2.718, 2.355, 13.462], [0.621, 7.326, 6.031], [4.24, 5.594, 9.359], [6.11, 5.9, 13.555], [6.47, 9.14, 9.136], [6.77, 3.219, 12.177], [2.228, 7.192, 5.821], [0.461, 0.108, 10.744], [4.264, 2.882, 5.982], [7.805, 0.562, 6.036], [8.265, 0.832, 7.581], [7.573, 1.492, 16.124], [6.73, 4.996, 9.06], [6.182, 7.582, 8.765], [6.435, 10.212, 6.032], [4.238, 3.925, 7.239], [10.215, 6.385, 11.042], [4.31, 6.599, 7.12], [0.875, 6.789, 9.98], [3.308, 7.849, 6.83], [9.677, 3.662, 10.293], [1.089, 7.967, 8.898], [10.024, 0.934, 9.671], [7.058, 3.302, 5.719], [3.037, 1.415, 12.176], [1.859, 8.99, 18.595], [5.545, 3.432, 5.103], [0.199, 7.421, 7.616], [8.598, 5.907, 20.107], [8.712, 7.585, 22.251], [1.216, 7.396, 14.762], [3.229, 4.237, 24.415], [-0.652, 4.24, 25.89], [4.948, 9.596, 21.844], [2.288, 7.822, 20.473], [4.645, 5.992, 23.932], [2.115, 5.987, 24.127], [1.789, 0.736, 25.938], [6.274, 2.329, 20.167], [5.893, 2.486, 25.516], [-0.679, 5.872, 21.812], [7.366, 5.988, 24.128], [5.894, 9.486, 25.516], [7.492, 9.145, 13.253], [6.685, 9.566, 20.492], [5.858, 7.713, 22.094], [7.038, 7.736, 25.94], [4.598, 4.24, 25.888], [4.642, 2.49, 23.93], [7.672, 0.869, 20.642], [0.644, 9.485, 25.517], [1.024, 3.445, 19.174], [8.496, 4.414, 22.158], [0.644, 5.986, 25.518], [3.231, 7.738, 24.417], [8.951, 2.319, 16.603], [9.549, 4.729, 17.843], [0.644, 2.486, 25.516], [-0.652, 0.74, 25.889], [5.096, 3.692, 14.628], [8.481, 4.237, 24.416], [8.48, 7.739, 24.416], [-0.653, 7.742, 25.892], [-0.607, 2.491, 23.932], [3.386, 4.064, 22.27], [8.717, 0.669, 22.35], [7.433, 7.721, 20.767], [4.635, 6.023, 21.76], [2.116, 9.486, 24.128], [3.185, 6.013, 20.396], [7.208, 4.315, 20.469], [7.039, 0.736, 25.938], [-0.576, 8.662, 17.344], [0.084, 9.915, 19.081], [-0.593, 0.82, 20.325], [1.789, 7.734, 25.94], [2.115, 2.489, 24.127], [6.106, 0.803, 22.091], [7.366, 9.488, 24.128], [4.088, 9.234, 18.038], [1.79, 4.236, 25.941], [0.921, 4.733, 21.766], [8.48, 0.738, 24.414], [6.342, 0.797, 12.044], [4.82, 2.37, 21.814], [0.95, 9.442, 21.027], [3.229, 0.738, 24.415], [4.597, 0.741, 25.888], [-0.605, 5.992, 23.933], [7.366, 2.488, 24.126], [4.597, 7.74, 25.891], [-0.685, 6.715, 18.498], [-0.606, 9.49, 23.932], [3.596, 0.69, 22.233], [8.138, 10.432, 16.115], [5.894, 5.986, 25.517], [4.644, 9.49, 23.933], [3.26, 7.8, 22.275], [1.375, 2.027, 21.555], [7.04, 4.236, 25.94], [0.207, 0.45, 22.088], [5.807, 4.278, 21.86], [7.276, 1.786, 14.553], [0.463, 5.811, 12.359], [9.817, 1.878, 14.161], [0.174, 1.286, 15.763], [4.916, 8.098, 13.086], [1.7, 0.973, 11.302], [3.198, 3.385, 15.028], [3.735, 10.543, 12.618], [-0.623, 3.008, 18.381], [6.061, 9.221, 17.55], [7.672, 7.151, 17.906], [0.993, 6.699, 17.385], [5.421, 9.926, 13.257], [7.882, 9.297, 17.654], [8.122, 10.795, 18.671], [0.46, 6.85, 20.181], [9.3, 5.236, 10.43], [3.642, 5.929, 12.499], [6.129, 6.204, 20.131], [9.802, 10.224, 11.839], [3.099, 8.744, 16.363], [4.537, 7.078, 18.012], [4.001, 8.982, 20.071], [4.22, 0.735, 18.264], [2.524, 4.962, 14.752], [1.969, 6.695, 13.127], [2.014, 3.575, 20.859], [8.303, 2.861, 13.34], [6.197, 5.536, 16.128], [4.888, 2.465, 18.281], [8.633, 2.934, 19.729], [0.768, 10.078, 15.554], [6.03, 6.098, 17.919], [6.037, 4.294, 18.569], [0.209, 1.087, 17.816], [3.868, 3.251, 16.991], [3.775, 2.866, 19.994], [5.317, 10.369, 14.912], [1.315, 8.26, 16.383], [8.212, 9.17, 11.651], [8.972, 8.576, 19.515]]}, "run_times": ["melt and quench of 2 cells with the learned potential PET-MAD, 64 runs (186 atoms): 3,165 to 6,610 s each on 4 vCPUs (AMD EPYC, Intel Xeon).", "r²SCAN relaxation, 128 runs (186 atoms): 113 to 1,153 s each on 16 vCPUs (AMD EPYC, Intel Xeon).", "HSE06 single point, 4 runs (186 atoms): 591 to 1,228 s each on 16 vCPUs (AMD EPYC, Intel Xeon)."]}